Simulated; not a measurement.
{"formula": "RbLaBeSe3", "space_group": "Cmcm", "property": "relaxed structure and formation energy", "method": {"name": "r²SCAN+rVV10", "program": "dft"}, "notes": ["A learned potential took the relaxation's first steps, and DFT finished it. No distortion of lower symmetry was looked for, except any that an order of spins or orbitals brings, so the crystal may be unstable against one.", "The hull is built from a list of measured and predicted phases of these elements, in the same method. Most of those were relaxed by a learned potential and then loosely by DFT, which in a few left the potential's cell as it was.", "A label such as Se1 counts that element's sites, in the structure's order.", "The formation energy is relative to bcc Rb, double hcp La, hcp Be and trigonal Se.", "Our list of phases has no other structure of this formula, so none was compared.", "The gap in r²SCAN+rVV10 is typically 20 to 30% too narrow, by our tests."], "structure": {"cell": {"a": 4.216, "b": 14.756, "c": 11.4}, "sites": [["Rb", "4c", 0, 0.2619, 0.25], ["La", "4a", 0, 0, 0], ["Be", "4c", 0, 0.5457, 0.25], ["Se", "4c", 0, 0.9485, 0.25], ["Se", "8f", 0, 0.3741, 0.5863]], "relaxed_in": "r²SCAN+rVV10", "before_relaxation": {"source": "a calculated one from the Open Quantum Materials Database", "space_group": "Cmcm", "cell": {"a": 4.221, "b": 15.293, "c": 11.486}, "sites": [["Rb", "4c", 0, 0.2569, 0.25], ["La", "4a", 0, 0, 0], ["Be", "4c", 0, 0.5395, 0.25], ["Se", "4c", 0, 0.947, 0.25], ["Se", "8f", 0, 0.3802, 0.5889]]}}, "values": {"formation_energy_eV_per_atom": -1.626, "energy_above_hull_meV_per_atom": 81, "cohesive_energy_eV_per_atom": 4.47, "band_gap_eV": 2.66, "gap_is_direct": false, "least_direct_gap_eV": 2.75, "density_g_per_cm3": 4.4, "volume_Å3_per_atom": 29.55, "magnetic_order": "none", "dimensions_of_bonding": 3, "is_polar": false, "nearest_neighbours_Å": {"Be–Se": 2.21, "La–Se": 2.95, "Rb–Se": 3.46}, "neighbours": {"Rb": "8 Se (4 at 3.46, 2 at 3.47 and 2 at 4.18 Å) and 3 Be (2 at 3.82 and 1 at 4.19 Å) [1 more Se at 4.62 Å]", "La": "6 Se (2 at 2.95 and 4 at 2.98 Å) [LaSe₆ octahedron, angles 81 to 99°]", "Be": "4 Se (2 at 2.21 and 2 at 2.55 Å, the nearest two 115° apart) [BeSe₄ tetrahedron, uneven bonds, angles 108 to 115°]", "Se1": "2 Be at 2.55 Å (112° apart), 2 La at 2.95 Å and 2 Rb at 3.47 Å", "Se2": "1 Be at 2.21 Å, 2 La at 2.98 Å and 3 Rb (2 at 3.46 and 1 at 4.18 Å)"}, "shortest_distances_of_other_pairs_Å": {"La–Be": 3.61}, "lowest_mixture_of_other_formulas": [{"formula": "RbLaSe2", "space_group": "R-3m", "share_of_atoms": 0.667, "formation_energy_eV_per_atom": -2.088, "structure_is_from": "the Materials Project"}, {"formula": "BeSe", "space_group": "F-43m", "share_of_atoms": 0.333, "formation_energy_eV_per_atom": -0.943, "structure_is_from": "the Materials Project"}], "energy_above_that_mixture_meV_per_atom": 81}, "notes_on_the_results": {"notes": ["Through its 6 Se, La shares edges with 2 La and 4 Be, and corners with 2 La (La–Se–La 150°). Through its 4 Se, Be shares edges with 4 La, and corners with 2 Be (Be–Se–Be 112°). That count leaves out Rb.", "No moments survive from a start with parallel spins.", "The band gap is indirect, from Γ to the zone-boundary point k = (0, 1, 0). The least direct gap lies at the zone-boundary point k = (0, 1, 0). Here k is in the reciprocal axes of the conventional cell."], "on_the_method": {"known_error": "On compounds with a large volume per atom in our tests, it missed measured formation enthalpies by 0.06 eV per atom and volumes by 1.7% on average. Its competing phases and elements may have used any of our builds. Put on one zero, their energies agreed within 0.13 meV per atom in nine of ten, but about one magnetic run in fifty ended in another state."}}, "run_times": {"relaxation_and_ground_state": ["The learned potential PET-MAD, first guess at the structure, which DFT may not use (12 atoms): 13 s on 4 vCPUs (AMD EPYC).", "r²SCAN+rVV10 single point, 2 runs (12 atoms): 24 s (120 k-points) and 28 s (24 k-points, spin-polarised) on 4 vCPUs (Intel Xeon).", "r²SCAN+rVV10 relaxation (12 atoms, 24 k-points, 6 steps): 31 s on 4 vCPUs (Intel Xeon).", "r²SCAN+rVV10 single point with band energies (12 atoms, 24 k-points, bands at 56 k-points): 11 s on 16 vCPUs (Intel Xeon).", "r²SCAN+rVV10 single point with band energies (12 atoms, 24 k-points, bands at 8 k-points): 14 s on 4 vCPUs (Intel Xeon).", "Together these used 10 vCPU-minutes."]}}